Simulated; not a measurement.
{"formula": "AlH3", "space_group": "R-3c", "property": "Seebeck coefficient against doping and temperature", "of": {"carriers": "electrons"}, "method": {"name": "Boltzmann equation at a constant relaxation time, on r²SCAN's bands with spin–orbit coupling", "program": "The DFT code and BoltzTraP2 26.3.1", "known_error": "In our only tests with gaps over 1 eV in r²SCAN, on three oxides and TiCoSb, whose gaps reach 2.2 eV, it fell short of all 14 measured coefficients, typically by a third."}, "notes": ["BoltzTraP2 interpolated the bands from 382 k-points that symmetry leaves distinct, and misses further points near the edges by about 2 meV.", "Each mass is that of one parabolic band with as many electrons and the same conductivity or Seebeck coefficient.", "The values without an axis are for grains of all orientations side by side.", "While one sign of carrier conducts, the coefficient depends on how the relaxation time changes with energy, and not on its length. The second set of values has scattering in proportion to the density of states, which in doped crystals missed measurements by more, nearly always falling short, and sometimes had the wrong sign.", "The highest power factor is sought among the dopings of 10¹⁷ to 10²¹ per cm³ that give the coefficient the carriers' own sign, and leave the Fermi level within 0.5 eV of the gap.", "Doping only moves the Fermi level in the static crystal's bands, which is crude at 10²¹ per cm³. Phonon drag and polarons are left out, and whether the crystal can be so doped or so heated isn't calculated.", "The remaining notes are on the crystal's structure and ground state.", "The gap in r²SCAN is typically 20 to 30% too narrow, by our tests."], "caution": "Some of these results are doubtful; see the notes after them.", "structure": {"cell": {"a": 4.434, "c": 11.761}, "sites": [["Al", "6b", 0, 0, 0], ["H", "18e", 0.3728, 0, 0.25]], "relaxed_in": "r²SCAN", "starting_structure": "a calculated one from the Materials Project"}, "values": {"net_doping_per_cm3": [1e+18, 1e+19, 1e+20, 1e+21], "seebeck_coefficient_microvolt_per_K": {"300 K": [-358, -173, -50, null], "600 K": [-449, -256, -95, null], "900 K": [-504, -308, -133, null]}, "seebeck_coefficient_with_scattering_by_density_of_states_microvolt_per_K": {"300 K": [-308, -132, -29, null], "600 K": [-398, -208, -60, null], "900 K": [-451, -256, -89, null]}, "seebeck_coefficient_by_axis_microvolt_per_K": {"a": {"300 K": [-357, -172, -49, null], "600 K": [-448, -254, -94, null], "900 K": [-501, -306, -131, null]}, "c": {"300 K": [-359, -174, -51, null], "600 K": [-451, -257, -97, null], "900 K": [-506, -310, -136, null]}}, "conductivity_over_relaxation_time_1e18_per_ohm_m_s": {"300 K": [0.083, 0.82, 7.6, null], "600 K": [0.08, 0.8, 7.5, null], "900 K": [0.078, 0.77, 7.3, null]}, "conductivity_over_relaxation_time_by_axis_1e18_per_ohm_m_s": {"a": {"300 K": [0.063, 0.62, 5.7, null], "600 K": [0.06, 0.6, 5.6, null], "900 K": [0.058, 0.57, 5.4, null]}, "c": {"300 K": [0.12, 1.2, 12, null], "600 K": [0.12, 1.2, 11, null], "900 K": [0.12, 1.2, 11, null]}}, "fermi_level_above_the_conduction_band_bottom_eV": {"300 K": [-0.04, 0.03, 0.21, null], "600 K": [-0.14, -0.01, 0.2, null], "900 K": [-0.26, -0.07, 0.18, null]}, "conductivity_mass_in_electron_masses": {"300 K": [0.34, 0.34, 0.37, null], "600 K": [0.35, 0.35, 0.38, null], "900 K": [0.36, 0.37, 0.38, null]}, "seebeck_mass_in_electron_masses": {"300 K": [0.35, 0.35, 0.36, null], "600 K": [0.35, 0.36, 0.37, null], "900 K": [0.36, 0.36, 0.37, null]}, "highest_power_factor_over_relaxation_time_1e10_W_per_m_K2_s": {"300 K": 2.6, "600 K": 7.2, "900 K": 13}, "doping_at_that_power_factor_per_cm3": {"300 K": 2e+19, "600 K": 5e+19, "900 K": 1e+20}, "seebeck_coefficient_at_that_power_factor_microvolt_per_K": {"300 K": -131, "600 K": -131, "900 K": -131}, "gap_of_these_bands_eV": 3.01}, "ground_state": {"method": "r²SCAN", "program": "dft", "energy_above_hull_meV_per_atom": 0, "magnetic_order": "none"}, "notes_on_the_results": {"notes": ["The bands have a gap of 3.01 eV, against a gap of 3.01 eV without spin–orbit coupling.", "Within 0.3 eV of their bottom, the conduction bands have minima at Γ (one valley).", "A null Seebeck coefficient at one doping is where the Fermi level would lie over 0.5 eV beyond the gap, which wasn't calculated."]}, "run_times": {"this_property": ["r²SCAN+SOC single point with band energies, 2 runs (8 atoms, 5×5×5 k-mesh): 6 s (bands at 85 k-points) and 7 s (bands at 300 k-points) on 16 vCPUs (Intel Xeon).", "r²SCAN+SOC single point with band energies (8 atoms, 5×5×5 k-mesh, bands at 37 k-points): 7 s on 4 vCPUs (Intel Xeon).", "BoltzTraP2, band interpolation and Boltzmann transport (8 atoms, 3 bands, 382 irreducible k-points): 8 s on 4 vCPUs (AMD EPYC).", "BoltzTraP2, band interpolation and search for valleys (8 atoms, 3 bands, 382 irreducible k-points): 6 s on 4 vCPUs (AMD EPYC).", "Together these used 4.9 vCPU-minutes."]}}